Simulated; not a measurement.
{"property": "adsorption energy beyond DFT", "adsorbate": "AlCl3", "adsorbate_name": "aluminium trichloride", "adsorbate_formula": "AlCl3", "surface": "a free monolayer of h-BN", "series": ["Adsorption of the methylaluminium chlorides on a free monolayer of h-BN, changing the number of Cl", "Adsorption of compounds of Al on a free monolayer of h-BN, changing the ligands", "Adsorption of AlCl3 on layered materials, changing the material"], "definition": "The energy of the slab with one adsorbate, less those of the relaxed clean slab and the free adsorbate, so that a negative one means binding. It has no zero-point, thermal or spin–orbit term.", "slab": "The sheet has the bulk crystal's lattice, and one atom is held so that it can't drift. Its cell has 25 B and 25 N, and one adsorbate on one side, which is 0.74 per nm².", "structures": "A value beyond DFT is from single points on r²SCAN+rVV10's lattice and structures, and not at its own minimum. The structure with the adsorbate is the lowest found in which it stays whole, from poses that learned potentials proposed. Its Al is bonded to 1 N of the surface.", "methods": {"RPA": "Exact exchange and the RPA's correlation on PBEsol's orbitals, with PAW, cutoffs of 570 eV for the orbitals and 200 eV for the response, and the DFT code's own corrections for that cutoff and for the mesh. It takes the whole slab, without spin, in a cell 14 Å high, with the Γ point, and the free adsorbate in a box. rSE adds renormalised single excitations.", "CCSD(T)-corrected": "The slab's value in RPA+rSE, plus CCSD(T)'s less RPA+rSE's on the slab's atoms that lie round the adsorbate, which are cut alike from the clean slab. With H on their 13 cut bonds they make the cluster H13B11N10. CCSD(T) is MP2, extrapolated from triple- and quadruple-zeta sets with half of the counterpoise correction, plus its difference from MP2 in the smaller set, with frozen cores, frozen natural orbitals and a tolerance of 1 meV. The sets are correlation-consistent, with diffuse functions on Cl and N. The cluster's RPA is extrapolated like its MP2, and its functionals take the larger set.", "the functionals": "Plane-wave PAW DFT, with a dipole correction and Gaussian smearing of 0.01 eV, extrapolated to none. r²SCAN+rVV10 relaxed the slabs at a cutoff of 570 eV with the Γ point. rev-vdW-DF2, RPBE-D3, HSE06-D3 and ωB97M-V are self-consistent single points on those structures, at 510 eV (570 for ωB97M-V). D3 is the dftd3 library's, with zero damping for RPBE and Becke–Johnson damping for HSE06. The free adsorbate is in a box, at Γ. The DFT code's cutoffs are the middle of a smooth edge, and its single points have its search for lower electronic states. The slab's runs have no spin, and that with the adsorbate was tested for a magnetic state."}, "known_errors": {"beyond DFT": "This sort of face and adsorbate is unchecked against measurements. In tests of convergence alone, a finer mesh or a higher response cutoff moved the RPA by 0.01 eV (1%) on average. A larger cluster moved the corrected value by 0.01 eV (1%). It also keeps the difference between RPA+rSE in plane waves and in Gaussians, which was 0.02 eV (2%) on average and 0.09 eV at most.", "the functionals": "Against 9 measured energies of hydrocarbons, N₂ and CO on graphite or graphene, r²SCAN+rVV10 passed our check. It missed them by 0.01 eV on average (3% of their mean), and changes between like cases by 0.02 eV (7%). The other methods' errors in the energies were 6% in rev-vdW-DF2 and 6% in RPBE-D3. None of those adsorbates had Al or Cl, so this case counts as unchecked. In 76 adsorptions of molecules on silicon and, less often, its oxide and nitride, mostly weak ones, the mean differences from our values corrected to CCSD(T) were 8% (0.05 eV) for r²SCAN+rVV10, 10% for rev-vdW-DF2, 12% for ωB97M-V, 15% for RPBE-D3 and 17% for HSE06-D3. In 70 random cases, two searches that were at least as thorough as this one differed by over 0.05 eV in five (by up to 1.2 eV, or about 50%), and in a sixth only one of them found a minimum with the molecule whole. So a lower structure is missed in a few per cent or more. In 25 cases, 1.3 to 2 times the area moved the energy by 0.02 eV on average (1%), and 0.19 at most. In 27 cases on nine crystalline faces, a slab half as thick again moved it by 0.01 eV on average (1%) and 0.08 at most, but on rutile TiO₂(110) the thickness moved it by up to 0.3 eV (12%)."}, "notes": ["The energies count from a single molecule, but its vapour can be largely dimers or larger clusters, from which it would bind less strongly."], "adsorption_energy_eV": {"CCSD(T)-corrected": -0.73, "RPA+rSE": -0.79, "RPA": -0.64, "r²SCAN+rVV10": -0.82, "rev-vdW-DF2": -0.71, "RPBE-D3": -0.69, "HSE06-D3": -0.87, "ωB97M-V": -0.91}, "agreement": "All the methods agree on the sign.", "by_how_much_each_binds_more_than_that_CCSD(T)_value_percent": {"RPA+rSE": 8, "RPA": -12, "r²SCAN+rVV10": 12, "rev-vdW-DF2": -3, "RPBE-D3": -5, "HSE06-D3": 19, "ωB97M-V": 25}, "parts_of_RPA+rSE_eV": {"without_correlation": 0.34, "RPA_correlation": -0.98, "single_excitations": -0.15}, "the_cluster": {"adsorption_energy_on_it_alone_eV": {"r²SCAN+rVV10": -0.64, "ωB97M-V": -0.7, "Hartree–Fock": 0.2, "MP2": -0.71, "RPA": -0.49, "RPA+rSE": -0.64, "CCSD(T)": -0.59}, "the_slab's_CCSD(T)_value_with_r²SCAN+rVV10_in_place_of_RPA+rSE_eV": -0.77, "whole_counterpoise_correction_of_extrapolated_MP2_eV": 0.014, "largest_T1_diagnostic": 0.014, "structure": {"about": "In Å, with z along the outward normal. The cluster's last 13 H are its caps.", "adsorbate": ["Al 0.00 0.00 0.00", "Cl -0.03 -2.04 0.54", "Cl 1.78 1.00 0.54", "Cl -1.75 1.05 0.53"], "cluster": ["B -1.26 0.73 -2.46", "B -2.49 2.88 -2.64", "B 0.01 -1.48 -2.45", "B 1.29 0.73 -2.45", "B 0.01 2.88 -2.60", "B 2.51 -1.45 -2.59", "B 3.76 0.72 -2.62", "B 2.52 2.88 -2.62", "B -3.74 0.72 -2.63", "B -1.24 -3.62 -2.62", "B -2.49 -1.45 -2.60", "N 0.01 -0.01 -2.14", "N -1.24 2.15 -2.61", "N -2.49 4.32 -2.65", "N 1.26 -2.17 -2.59", "N 2.51 -0.01 -2.59", "N 1.26 2.15 -2.59", "N 3.76 2.16 -2.63", "N -2.48 -0.01 -2.60", "N -3.74 2.16 -2.64", "N -1.24 -2.17 -2.60", "H 0.01 4.07 -2.63", "H 3.54 -2.05 -2.62", "H 4.79 0.12 -2.64", "H 2.51 4.07 -2.64", "H -4.77 0.12 -2.65", "H -2.27 -4.21 -2.64", "H -0.21 -4.21 -2.63", "H -3.52 -2.05 -2.63", "H -3.36 4.83 -2.65", "H -1.61 4.83 -2.64", "H 1.26 -3.18 -2.61", "H 4.64 2.66 -2.63", "H -4.61 2.66 -2.64"]}}, "run_times": ["r²SCAN+rVV10 and ωB97M-V on capped clusters or the free adsorbate, in a quadruple-zeta basis, in the DFT code (38 atoms): 10 s on one H200.", "r²SCAN+rVV10 and ωB97M-V on capped clusters or the free adsorbate, in a quadruple-zeta basis, in the DFT code (4 atoms): 3 s on 16 vCPUs (AMD EPYC).", "MP2 on capped clusters or the adsorbate, in triple- and quadruple-zeta bases, in the DFT code (38 atoms): 122 s on one H200.", "MP2 on capped clusters or the adsorbate, in triple- and quadruple-zeta bases, in the DFT code (4 atoms): 4 s on 16 vCPUs (AMD EPYC).", "the RPA on PBEsol's orbitals, for capped clusters or the adsorbate, in triple- and quadruple-zeta bases, in the DFT code (38 atoms): 104 s on one H200.", "the RPA on PBEsol's orbitals, for capped clusters or the adsorbate, in triple- and quadruple-zeta bases, in the DFT code (4 atoms): 5 s on 16 vCPUs (AMD EPYC).", "CCSD(T) on capped clusters or the free adsorbate, in a triple-zeta basis, in the DFT code (38 atoms): 32 s on one H200.", "CCSD(T) on capped clusters or the free adsorbate, in a triple-zeta basis, in the DFT code (4 atoms): 4 s on 16 vCPUs (AMD EPYC).", "the RPA on PBEsol's orbitals, in the DFT code, 2 runs (50 to 54 atoms): 18 to 23 s each on one H200.", "the RPA on PBEsol's orbitals, for the free adsorbate, in the DFT code (4 atoms): 21 s on one H100."]}